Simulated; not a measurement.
{"formula": "NaGeP", "space_group": "R3m", "property": "refractive index and optical absorption", "method": {"name": "r²SCAN+rVV10 by independent particles, moved to HSE06's gap, without excitons, local fields, phonons or spin–orbit coupling", "program": "dft", "known_error": "In our tests on 54 crystals with direct gaps over 1.2 eV, it missed the refractive index measured below the gap by 3% on average, while Abbe numbers were about a quarter too high, and absorption near the edge was often only half the measured."}, "notes": ["The onsets share the error of HSE06's gap. In our tests on 150 semiconductors to which it gave 1 to 4 eV, HSE06 missed the measured gap by 0.3 eV on average, and was up to about 1 eV too narrow in ionic ones.", "Coordinates of k are in the reciprocal axes of the conventional cell."], "caution": "The crystal's structure or ground state is in some doubt; see the notes after the results.", "values": {"refractive_index_at_long_wavelengths": 2.99, "electronic_permittivity": 8.96, "refractive_index_at_589_nm": 3.54, "refractive_index_at_589_nm_by_polarisation": {"across c": 3.68, "along c": 3.24}, "birefringence_at_long_wavelengths": 0.402, "birefringence_at_589_nm": 0.439, "abbe_number": null, "onset_of_direct_absorption_at_1_per_μm_eV": 2.23, "onset_above_band_gap_eV": 1.08, "onset_of_direct_absorption_at_10_per_μm_eV": 2.44, "direct_absorption_at_589_nm_per_μm": 0, "efficiency_of_an_ideal_solar_cell_0.5_μm_thick_by_direct_absorption_percent": 7.6}, "structure": {"cell": {"a": 3.626, "c": 16.899}, "sites": [["Na", "3a", 0, 0, 0], ["Ge", "3a", 0, 0, 0.1955], ["P", "3a", 0, 0, 0.7929]], "relaxed_in": "r²SCAN+rVV10", "starting_structure": "a calculated one from the Alexandria database"}, "ground_state": {"method": "r²SCAN+rVV10", "program": "dft", "energy_above_hull_meV_per_atom": 0, "magnetic_order": "none"}, "notes_on_the_results": {"notes": ["Every transition is moved up by 0.34 eV, which makes the least direct gap 2.23 eV, as in HSE06. The band gap in HSE06 is 1.15 eV, and without phonons nothing is absorbed between the two.", "The transition across r²SCAN+rVV10's least direct gap, at a point near k = (0.32, 0, 0.88), is allowed: its Kane energy 2|p|²/m is 2.19 eV, as a mean over polarisations (1.8 across c and 3.0 along c).", "Up to 9 eV, the mean ε₂, smoothed by 0.1 eV, has a peak of 20 at 4.1 eV.", "The mean index rises by 0.3911 from 656 to 486 nm, for an Abbe number of 6.5, which doesn't count, since the crystal absorbs at or near those wavelengths.", "Sunlight (AM1.5G) offers 42.4 mA/cm² above the band gap of 1.15 eV, of which a film 500 nm thick on a mirror, with no reflection at its front, absorbs 10.1 by direct transitions. With only the radiative loss of a perfect absorber with that gap, a film's efficiency would be 7.6%. With so indirect a gap a real film also absorbs with a phonon's help, as silicon does, and could be far more efficient.", "The remaining notes are on the crystal's structure and ground state.", "At its size, the gap in r²SCAN+rVV10 is typically 20 to 40% too narrow, by our tests, and can be under half the real one."]}, "run_times": {"this_property": ["HSE06 single point with band energies (3 atoms, 256 k-points, bands at 6 k-points): 13 s on 16 vCPUs (AMD EPYC).", "r²SCAN+rVV10 single point with independent-particle optics (3 atoms, 500 k-points, 27 bands, k·p interpolation between the k-points): 13 s on 4 vCPUs (AMD EPYC).", "r²SCAN+rVV10 single point with independent-particle optics (3 atoms, 500 k-points, 1 k-point for the optics, 6 empty bands): 8 s on 4 vCPUs (AMD EPYC).", "Together these used 4.9 vCPU-minutes."]}}